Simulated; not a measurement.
{"formula": "Ti2WSi2", "space_group": "P4/mbm", "property": "relaxed structure and formation energy", "method": {"name": "r²SCAN", "program": "dft", "known_error": "On alloys and other crystals with few anions or none in our tests, it missed measured formation enthalpies by 0.05 eV per atom and volumes by 1.5% on average. Its competing phases and elements may have used any of our builds. Put on one zero, their energies agreed within 0.13 meV per atom in nine of ten, but about one magnetic run in fifty ended in another state."}, "notes": ["A learned potential took the relaxation's first steps, and DFT finished it. No distortion of lower symmetry was looked for, except any that an order of spins or orbitals brings, so the crystal may be unstable against one.", "The values with spin–orbit coupling rest on a further run, with no atom moved. All the others leave it out.", "The hull is built from a list of measured and predicted phases of these elements, in the same method. Most of those were relaxed by a learned potential and then loosely by DFT, which in a few left the potential's cell as it was.", "In our tests the cohesive energies of 22 transition metals missed by 0.4 eV per atom on average, and a compound carries its elements' errors in proportion.", "The states at the Fermi level are averaged over about 0.1 eV.", "The formation energy is relative to ω-Ti (lower in r²SCAN than its usual form), bcc W and diamond Si.", "Our list of phases has no other structure of this formula, so none was compared."], "values": {"formation_energy_eV_per_atom": -0.7, "energy_above_hull_meV_per_atom": 0, "cohesive_energy_eV_per_atom": 6.03, "band_gap_eV": 0.0, "states_at_fermi_level_per_eV_per_atom": 0.31, "unenhanced_sommerfeld_coefficient_mJ_per_K2_per_mol_of_atoms": 0.73, "density_g_per_cm3": 7.6, "volume_Å3_per_atom": 14.66, "magnetic_order": "none", "formation_energy_with_spin_orbit_eV_per_atom": -0.693, "band_gap_with_spin_orbit_eV": 0.0, "states_at_fermi_level_with_spin_orbit_per_eV_per_atom": 0.3, "dimensions_of_bonding": 3, "is_polar": false, "nearest_neighbours_Å": {"Si–Si": 2.37, "Ti–Si": 2.52, "W–Si": 2.56}, "neighbours": {"Ti": "6 Si (2 at 2.52 and 4 at 2.63 Å), 4 W at 2.97 Å and 7 Ti (1 at 3.17, 4 at 3.41 and 2 at 3.46 Å)", "W": "4 Si at 2.56 Å, 8 Ti at 2.97 Å and 2 W at 3.46 Å", "Si": "1 Si at 2.37 Å, 6 Ti (2 at 2.52 and 4 at 2.63 Å) and 2 W at 2.56 Å"}, "lowest_mixture_of_other_formulas": [{"formula": "TiWSi", "space_group": "Pnma", "share_of_atoms": 0.6, "formation_energy_eV_per_atom": -0.573, "structure_is_by_analogy": true}, {"formula": "TiSi", "space_group": "Pnma", "share_of_atoms": 0.4, "formation_energy_eV_per_atom": -0.796, "structure_is_from": "the Materials Project"}], "energy_above_that_mixture_meV_per_atom": -38}, "structure": {"cell": {"a": 6.511, "c": 3.458}, "sites": [["Ti", "4g", 0.1724, 0.6724, 0], ["W", "2b", 0, 0, 0.5], ["Si", "4h", 0.3716, 0.8716, 0.5]], "relaxed_in": "r²SCAN", "before_relaxation": {"source": "a calculated one from the Alexandria database", "space_group": "P4/mbm", "cell": {"a": 6.54, "c": 3.463}, "sites": [["Ti", "4g", 0.1722, 0.6722, 0], ["W", "2b", 0, 0, 0.5], ["Si", "4h", 0.3714, 0.8714, 0.5]]}}, "notes_on_the_results": {"notes": ["The relaxed crystal is itself among the listed phases, one from Alexandria.", "No lower state came from starting with parallel spins."]}, "run_times": {"relaxation_and_ground_state": ["The learned potential PET-MAD, first guess at the structure, which DFT may not use (10 atoms): 16 s on 4 vCPUs (Intel Xeon).", "r²SCAN single point, 5 runs (10 atoms): from 6 s (72 k-points, spin-polarised) to 13 s (216 k-points, spin-polarised, light settings) on 4 vCPUs, summing to 47 s.", "r²SCAN relaxation (10 atoms, 252 k-points, 5 steps): 9 s on 4 vCPUs (Intel Xeon 6975P-C).", "r²SCAN single point with band energies (10 atoms, 300 k-points, bands at 158 k-points): 20 s on 4 vCPUs (Intel Xeon Platinum 8488C).", "r²SCAN single point with density of states (10 atoms, 225 k-points, 1,800-point k-mesh for the density of states): 30 s on 4 vCPUs (Intel Xeon).", "r²SCAN+SOC single point with density of states (10 atoms, 225 k-points, 1,800-point k-mesh for the density of states): 24 s on 16 vCPUs (Intel Xeon).", "Together these used 15 vCPU-minutes."]}}